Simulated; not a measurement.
{"formula": "Hg3Se2Br2", "space_group": "C2/m", "property": "relaxed structure and ground state", "method": {"name": "optB88-vdW", "program": "VASP 6.6.1", "in_general": "The crystal is relaxed with density functional theory in VASP, a plane-wave PAW code, using optB88-vdW, a nonlocal van der Waals functional, with spin. DFT starts from a learned potential's guess (PET-MAD or PET-OMat) where that lies near the starting structure, and from the starting structure too where the guess goes far. A few collinear magnetic orders are tried wherever a moment survives, and the relaxation keeps the starting symmetry unless such an order lowers it. All this is at 0 K, for perfectly ordered crystals, without zero-point energy, spin–orbit coupling or a Hubbard U. VASP gives the energies, forces and stresses, and our own optimiser moves the atoms and the cell, with the stress corrected for the finite cutoff."}, "values": {"volume_Å3_per_atom": 29.89, "density_g_per_cm3": 7.3, "formation_energy_eV_per_atom": -0.322, "band_gap_eV": 1.13, "least_direct_gap_eV": 1.21, "magnetic_order": "none"}, "structure": {"cell": {"a": 17.748, "b": 9.407, "c": 10.026, "beta": 90.58}, "sites": [["Hg", "4e", 0.25, 0.25, 0], ["Hg", "4g", 0, 0.2353, 0], ["Hg", "4i", 0.2256, 0, 0.2875], ["Hg", "4i", 0.4704, 0, 0.728], ["Hg", "8j", 0.1229, 0.2244, 0.701], ["Se", "8j", 0.0206, 0.23, 0.254], ["Se", "8j", 0.2334, 0.2703, 0.2546], ["Br", "4i", 0.1133, 0, 0.5016], ["Br", "4i", 0.1275, 0, 0.9773], ["Br", "4i", 0.3742, 0, 0.4741], ["Br", "4i", 0.3766, 0, 0.0237]], "relaxed_in": "optB88-vdW", "starting_structure": "a measured one from the Crystallography Open Database", "before_relaxation": {"space_group": "C2/m", "cell": {"a": 17.529, "b": 9.408, "c": 9.775, "beta": 90.49}, "sites": [["Hg", "4e", 0.25, 0.25, 0], ["Hg", "4g", 0, 0.2354, 0], ["Hg", "4i", 0.227, 0, 0.2855], ["Hg", "4i", 0.4751, 0, 0.7295], ["Hg", "8j", 0.124, 0.2236, 0.7012], ["Se", "8j", 0.0182, 0.2355, 0.2549], ["Se", "8j", 0.2347, 0.264, 0.254], ["Br", "4i", 0.1176, 0, 0.51], ["Br", "4i", 0.1259, 0, 0.9776], ["Br", "4i", 0.3757, 0, 0.4783], ["Br", "4i", 0.3769, 0, 0.025]]}}, "measured": ["Measured at an unlisted temperature: a = 17.529 Å, b = 9.408 Å, c = 9.775 Å and β = 90.49° (Journal of Alloys and Compounds 365, 121, 2004; COD 1532891). The relaxed volume is 3.8% larger. In the measured cell, the relaxed fractional coordinates put every atom within 0.12 Å of its measured place."], "notes_on_the_results": {"notes": ["Relaxed Hg₃Se₂Br₂: space group C2/m, 28 atoms in the primitive cell, 29.89 Å³ per atom, 7.30 g/cm³", "Neighbours: Hg1 and Hg2 have 2 Se at 2.57 to 2.58 Å (178 to 180° apart) and 4 Br at 3.18 to 3.33 Å. Hg3 and Hg5 have 2 Se at 2.57 to 2.59 Å (160 to 164° apart), 4 Br at 2.91 to 3.79 Å and 4 Hg at 3.73 to 3.76 Å. Hg4 has 2 Se at 2.55 Å (169° apart) and 4 Br at 3.05 to 3.67 Å. Se1 and Se2 have 3 Hg at 2.55 to 2.59 Å. Br1 has 3 Hg (2 at 2.91 and 1 at 2.94 Å). Br2 has 7 Hg at 3.18 to 3.55 Å. Br3 has 5 Hg at 3.05 to 3.44 Å. Br4 has 9 Hg at 3.26 to 3.79 Å.", "Formation energy: −0.322 eV per atom, from β-Hg (space group I4/mmm; optB88-vdW puts this form 26 meV per atom lower than α-Hg), trigonal Se (space group P3_121) and solid Br₂ (space group Cmce).", "Magnetism: no moments survive from a start with parallel spins.", "Band gap (optB88-vdW): 1.13 eV, indirect, from the zone-boundary point k = (1, 0, 0) to Γ. The least direct gap is 1.21 eV, at Γ. Here k is in the reciprocal axes of the conventional cell."]}, "run_times": {"this_calculation": ["VASP, optB88-vdW single point (28 atoms, 6 k-points, spin-polarised, light settings): 2.7 min on 32 vCPUs (AMD EPYC).", "The learned potential PET-OMat, finite-difference Hessian to precondition DFT's relaxation, 2 runs (28 atoms): 11 to 13 s each on 4 vCPUs (AMD EPYC).", "VASP, optB88-vdW relaxation, 2 runs (28 atoms): 16 min (6 k-points, 6 steps) and 24 min (36 k-points, 4 steps) on 32 vCPUs.", "VASP, optB88-vdW single point with band energies (28 atoms, 18 k-points, bands at 52 k-points): 13 min on 32 vCPUs (AMD EPYC).", "Together these used 30 vCPU-hours."]}}